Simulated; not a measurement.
{"formula": "InVF4", "space_group": "C2/c", "property": "Raman spectrum", "method": {"name": "harmonic modes at Γ, from force constants by displacements in r²SCAN+U", "program": "The DFT code, with our own scripts for the modes and their symmetries", "known_error": "In our tests on 11 magnets with a gap, ten of them with a U, half of 62 measured Raman lines were met within 1.2%, and nine in ten within 3.8%."}, "notes": ["Only a few kinds of bond are examined in naming a mode's motion, so it may also stretch others.", "Scattering by magnons is left out.", "The remaining notes are on the crystal's structure and ground state.", "In our tests on five chlorides and bromides, the gap in r²SCAN with a U was up to 1.5 eV too narrow. We have tested no fluoride, whose gap may be several eV too narrow.", "r²SCAN+U can choose the wrong magnetic order, or give one to a crystal that really has none."], "structure": {"cell": {"a": 13.287, "b": 5.118, "c": 5.466, "beta": 107.52}, "sites": [["In", "4e", 0, 0.2329, 0.25], ["V", "4c", 0.25, 0.25, 0], ["F", "8f", 0.1106, 0.3847, 0.9284], ["F", "8f", 0.2089, 0.0555, 0.6817]], "relaxed_in": "r²SCAN+U (U = 1 eV on V)", "starting_structure": "a calculated one from the Alexandria database"}, "values": {"lines_allowed_by_symmetry": 15, "strongest_line_cm-1": null, "strongest_line_percent_of_area": null, "strongest_line_efficiency_1e-9_per_cm_per_sr": null, "total_efficiency_1e-9_per_cm_per_sr": null, "lines": [{"frequency_cm-1": 42, "symmetry": "Bg", "kinetic_energy_and_motion": "In 99%"}, {"frequency_cm-1": 73, "symmetry": "Bg", "kinetic_energy_and_motion": "In 98%"}, {"frequency_cm-1": 80, "symmetry": "Ag", "kinetic_energy_and_motion": "F 57%, In 43%"}, {"frequency_cm-1": 100, "symmetry": "Ag", "kinetic_energy_and_motion": "In 50%, F 50%"}, {"frequency_cm-1": 138, "symmetry": "Bg", "kinetic_energy_and_motion": "F 98%"}, {"frequency_cm-1": 142, "symmetry": "Ag", "kinetic_energy_and_motion": "F 94%"}, {"frequency_cm-1": 163, "symmetry": "Bg", "kinetic_energy_and_motion": "F 100%"}, {"frequency_cm-1": 181, "symmetry": "Ag", "kinetic_energy_and_motion": "F 99%"}, {"frequency_cm-1": 235, "symmetry": "Bg", "kinetic_energy_and_motion": "F 100%"}, {"frequency_cm-1": 272, "symmetry": "Ag", "kinetic_energy_and_motion": "F 100%"}, {"frequency_cm-1": 287, "symmetry": "Bg", "kinetic_energy_and_motion": "F 100%"}, {"frequency_cm-1": 413, "symmetry": "Bg", "kinetic_energy_and_motion": "F 100%; stretches V–F"}, {"frequency_cm-1": 470, "symmetry": "Ag", "kinetic_energy_and_motion": "F 100%; stretches V–F"}, {"frequency_cm-1": 504, "symmetry": "Ag", "kinetic_energy_and_motion": "F 100%; stretches V–F"}, {"frequency_cm-1": 587, "symmetry": "Bg", "kinetic_energy_and_motion": "F 100%; stretches V–F"}], "optical_modes_by_where_symmetry_allows_them": {"Raman": "7Ag + 8Bg", "infrared": "9Au + 9Bu"}}, "ground_state": {"method": "r²SCAN+U", "program": "dft", "energy_above_hull_meV_per_atom": 0, "magnetic_order": "antiferromagnetic"}, "notes_on_the_results": {"notes": ["The lines' areas aren't calculated. The DFT code gives a magnet's only in a GGA, and in PBEsol without a U this one has no gap, or almost none.", "A separate calculation of its harmonic spectrum, by frozen waves, found no imaginary mode at its own wavevectors."]}, "run_times": {"this_property": ["r²SCAN+U finite-difference Γ-point phonons with their ground state, 2 runs (12 atoms, spin-polarised): 8.9 min (120 k-points) and 31 min (512 k-points) on 16 vCPUs (AMD EPYC).", "PBEsol single point (12 atoms, 60 k-points, spin-polarised): 32 s on 4 vCPUs (Intel Xeon).", "Together these used 11 vCPU-hours."]}}